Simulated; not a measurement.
{"formula": "ZnSb", "space_group": "Pbca", "property": "the band gap in LAK, TASK, mTASK or HLE17, semilocal stand-ins for a hybrid", "method": {"name": "a meta-GGA made for gaps, starting from the crystal as relaxed in r²SCAN", "program": "VASP 6.6.1", "settings": {"functional": "LAK"}, "run_in": "LAK", "in_general": "Each meta-GGA is self-consistent on the ground state's structure and magnetic order, without spin–orbit coupling. In our tests against measured gaps, mean errors for s–p semiconductors and wide-gap insulators were: TASK +0.1 and −0.5 eV, mTASK +0.4 and +0.5, LAK −0.2 and −2.4, HLE17 −0.3 and −1.7, and r²SCAN −0.6 and −2.5. All were low for oxides with empty d shells, and TASK averaged −0.7 in oxides and fluorides. VASP gives the levels, and our own scripts find the band edges. Any check in GPAW calls Libxc through a wrapper of our own for LAK and HLE17, and makes some of its PAW files afresh."}, "values": {"band_gap_in_LAK_in_eV": 0.51, "excess_of_the_least_direct_gap_over_the_band_gap_in_LAK_in_eV": 0.31}, "structure": {"cell": {"a": 6.22, "b": 7.729, "c": 8.138}, "sites": [["Zn", "8c", 0.0366, 0.1041, 0.1269], ["Sb", "8c", 0.1416, 0.5832, 0.8914]], "relaxed_in": "r²SCAN", "starting_structure": "a measured one from the Crystallography Open Database"}, "notes_on_the_results": {"notes": ["Band gap in LAK, by VASP, on the structure that r²SCAN gave: 0.51 eV, indirect, from a point near k = (0.43, 0, 0) to a point near k = (0, 0, 0.4). The least direct gap is 0.82 eV, at a point near k = (0.47, 0, 0). Here k is in the reciprocal axes of the conventional cell.", "Band gap in r²SCAN itself, by our DFT code in the ground state: 0.36 eV, indirect, from a point near k = (0.43, 0, 0) to a point near k = (0.27, 0.24, 0.12)."]}, "run_times": {"this_calculation": ["VASP, LAK ground state and band-edge search (16 atoms, 48 k-points): 16 min on 16 vCPUs (AMD EPYC)."]}}